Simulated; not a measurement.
{"formula": "RbY(TeO3)2", "space_group": "Pnma", "property": "an insulator's quasiparticle gap, as photoemission measures it", "method": {"name": "G₀W₀, starting from the crystal as relaxed in r²SCAN", "program": "dft", "settings": {"start": "HSE06"}, "as_run": ["G₀W₀ from HSE06, by the DFT code, on the structure that r²SCAN relaxed in the DFT code, with the screening's full dependence on frequency and without spin–orbit coupling or phonons."], "by_quantity": ["band gap, least direct gap: G₀W₀ from HSE06"], "in_general": "One step of many-body perturbation theory corrects a starting functional's band edges for screened exchange and correlation. Excitons, phonons and spin–orbit coupling, which usually lower absorption edges, are left out. Started from r²SCAN it averaged 0.1 eV above 24 simple solids' measured gaps, and started from HSE06 0.3, scattering by 0.2. From r²SCAN, shallow filled d levels left gaps too narrow, by 1.4 eV in CuCl and 0.5 in ZnO, probably partly because our basis is incomplete. The DFT code calculates the quasiparticle levels. Our own scripts extrapolate them in plane waves and k-points, interpolate the corrections onto the crystal's denser bands, and for heavy atoms may estimate spin–orbit coupling from its effect in r²SCAN."}, "notes": ["G₀W₀ from HSE06, by the DFT code, on the structure that r²SCAN relaxed in the DFT code, with the screening's full dependence on frequency and without spin–orbit coupling or phonons."], "structure": {"cell": {"a": 13.821, "b": 6.062, "c": 8.679}, "sites": [["Rb", "4c", 0.1338, 0.25, 0.0045], ["Y", "4c", 0.4073, 0.25, 0.7875], ["Te", "4c", 0.1954, 0.25, 0.506], ["Te", "4c", 0.4232, 0.25, 0.2165], ["O", "4c", 0.3273, 0.25, 0.5571], ["O", "4c", 0.4778, 0.25, 0.0203], ["O", "8d", 0.0081, 0.5143, 0.8003], ["O", "8d", 0.1985, 0.0131, 0.3691]], "relaxed_in": "r²SCAN", "starting_structure": "a measured one from the Crystallography Open Database"}, "values": {"band_gap_by_G₀W₀_from_HSE06_in_eV": 5.68, "least_direct_gap_by_G₀W₀_from_HSE06_in_eV": 5.68, "excess_of_the_least_direct_gap_over_the_band_gap_by_G₀W₀_from_HSE06_in_eV": 0}, "notes_on_the_results": {"notes": ["Band gap by G₀W₀: 5.68 eV, direct, at Γ.", "In HSE06, G₀W₀'s two edge states lie 4.29 eV apart. With bare exact exchange in place of HSE06's exchange and correlation they would lie 10.9 eV apart, so screening takes back 5.3 eV. The quasiparticles' weights Z are 0.81 at the top and 0.84 at the bottom.", "Convergence: 8 k-points, with the screening and the empty bands cut off at 100 eV, give an unconverged 5.38 eV. Extrapolating the mesh, from 4 and 8 points, changes that by −0.01 eV. Extrapolating the basis, by runs with harder PAW files and cutoffs of up to 260 eV on a coarser mesh, from r²SCAN, and by a remainder that is fitted to higher cutoffs in small cells, changes it by +0.31 eV. The numerical error is about ±0.07 eV, mostly from the basis.", "Spin–orbit coupling changes r²SCAN's gap by under 0.02 eV."], "on_the_method": {"caveats": ["The numerical error is about ±0.07 eV, mostly from the basis."], "uncertainty_of_the_calculation": {"band gap": "0.07 eV"}}}, "run_times": {"this_calculation": ["G₀W₀@HSE06 quasiparticle energies with their ground state (40 atoms, 4 k-points, 1,827 bands, 100 eV screening cutoff): 73 s on 16 vCPUs (AMD EPYC).", "G₀W₀@HSE06 quasiparticle energies with their ground state (40 atoms, 8 k-points, 1,827 bands, 100 eV screening cutoff): 95 s on 60 vCPUs (AMD EPYC).", "G₀W₀@r²SCAN quasiparticle energies with their ground state, 2 runs (40 atoms, 2 k-points): 34 s (1,827 bands, 100 eV screening cutoff) and 49 s (1,953 bands, 105 eV screening cutoff) on 16 vCPUs.", "G₀W₀@r²SCAN quasiparticle energies with their ground state, 2 runs (40 atoms, 2 k-points): 1.7 min (3,676 bands, 165 eV screening cutoff) and 4.9 min (7,099 bands, 260 eV screening cutoff) on 60 vCPUs (AMD EPYC).", "r²SCAN single point with band energies (40 atoms, 12 k-points, bands at 2 k-points): 33 s on 4 vCPUs (Intel Xeon).", "r²SCAN+SOC single point with band energies (40 atoms, 12 k-points, with a search for the band edges over many further k-points): 31 s on 16 vCPUs (AMD EPYC).", "Together these used 9.0 vCPU-hours."]}}